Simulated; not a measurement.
{"formula": "La5Pd2Sn", "space_group": "I4/mcm", "property": "orbital make-up of the electronic states", "method": {"name": "r²SCAN, with Löwdin's projections of the states", "program": "our DFT code", "known_error": "In our tests on 61 crystals, our DFT code and VASP agreed within 0.05 eV on a centre and 1 point on a share nine times in ten, but another choice of orbitals often changes a share by 10 to 60% of itself, and typically moves a centre by 0.1 eV, or by 0.3 for an early metal's d and 0.7 for a metal's p."}, "notes": ["Our DFT code projects the states on free atoms' orbitals, made orthogonal by Löwdin's method, and our own script averages over energy, so counts and shares are approximate.", "A shell's centre is the mean energy of the middle 80% of its filled states, over all its element's atoms, and its marks are the means around their 10% and 90% points. Its count includes its share of the bonds, so a formally empty shell has one too.", "Energies are from the Fermi level, and states are counted down to −12 eV, or −17 for La 5d, Sn 5s and Sn 5p. A shell may have gaps between its marks, so its centre is a mean and needn't be a level. Weight in a distant band can pull a mark far out, and the centre too.", "Densities of states are of both spins, and are converged to about 5%, except beside narrow peaks and in dips. Those at the Fermi level are averaged over about 0.1 eV, so beside a steep edge they take in its tail.", "The rest of the states lies in shells that aren't named, such as most elements' outer s, or in no orbital, as between the atoms. Most metals' empty p shells aren't projected on, so their neighbours' counts and shares take in part of that weight.", "The d shell of La is wide enough to take in part of the neighbours' states, so its weight in the filled states and at the Fermi level can be too high.", "The f shell of La is empty in the free atom, so its count is mixed in from other states, and its weight in the filled states and at the Fermi level depends much on the projection.", "These states are calculated without spin–orbit coupling, which would split Sn 5p."], "caution": "The crystal's structure or ground state is in some doubt; see the notes after the results.", "structure": {"cell": {"a": 8.273, "c": 14.006}, "sites": [["La", "4c", 0, 0, 0], ["La", "16l", 0.1577, 0.6577, 0.1412], ["Pd", "8h", 0.3658, 0.8658, 0], ["Sn", "4a", 0, 0, 0.25]], "relaxed_in": "r²SCAN", "starting_structure": "a calculated one from the Alexandria database"}, "values": {"filled_shells": {"La 5d": {"electrons_per_atom": 2.1, "centre_eV": -1.66, "lower_mark_eV": -3.9, "upper_mark_eV": -0.2}, "La 4f": {"electrons_per_atom": 0.1, "centre_eV": -1.55, "lower_mark_eV": -3.6, "upper_mark_eV": -0.2}, "Pd 4d": {"electrons_per_atom": 9.2, "centre_eV": -3.46, "lower_mark_eV": -3.9, "upper_mark_eV": -2.9}, "Sn 5s": {"electrons_per_atom": 1.4, "centre_eV": -7.18, "lower_mark_eV": -7.4, "upper_mark_eV": -6.4}, "Sn 5p": {"electrons_per_atom": 3.0, "centre_eV": -1.79, "lower_mark_eV": -2.8, "upper_mark_eV": -0.8}}, "states_at_the_fermi_level_per_eV_per_atom": 0.91, "mean_states_per_eV_per_atom_in_ranges_from_the_fermi_level": {"−1.5 to 0 eV": 0.65, "−0.3 to 0 eV": 0.82, "0 to 0.3 eV": 1.04, "0 to 1.5 eV": 1.48}, "shares_at_the_fermi_level_percent": {"La 5d": 70, "La 4f": 7, "Pd 4d": 5, "Sn 5p": 4, "the rest": 14}, "states_at_the_fermi_level_per_eV_per_atom_of_its_element": {"La 5d": 1.02, "La 4f": 0.11, "Pd 4d": 0.17, "Sn 5s": 0.03, "Sn 5p": 0.26}}, "ground_state": {"method": "r²SCAN", "program": "our DFT code", "energy_above_hull_meV_per_atom": 16, "magnetic_order": "ferromagnetic", "kind_of_order_is_decided_in_this_method": false}, "notes_on_the_results": {"notes": ["Within 1.5 eV of the Fermi level the density of states, per eV and atom and averaged over about 0.1 eV, is highest (2.04) at the upper end of that range. Within 1.5 eV of the Fermi level it is lowest (0.17) at −1.20 eV.", "The remaining notes are on the crystal's structure and ground state.", "The magnetic order is undecided, since the lowest states are too close to rank with confidence. DFT often gives a metal weak moments that the real one lacks, so this one's may not be real."]}, "run_times": {"this_property": ["Our DFT code, r²SCAN single point with density of states (16 atoms, 5×5×5 k-mesh, 10×10×10 k-mesh for the density of states, spin-polarised): 85 s on 16 vCPUs (AMD EPYC)."]}}